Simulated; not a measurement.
{"formula": "NiS2", "space_group": "Pa-3", "property": "relaxed structure and ground state", "method": {"name": "r²SCAN", "program": "VASP 6.6.1", "in_general": "The crystal is relaxed with density functional theory in VASP, a plane-wave PAW code, using r²SCAN, a meta-GGA functional, with spin. DFT starts from a learned potential's guess (PET-MAD or PET-OMat) where that lies near the starting structure, and from the starting structure too where the guess goes far. A few collinear magnetic orders are tried wherever a moment survives, and the relaxation keeps the starting symmetry unless such an order lowers it. All this is at 0 K, for perfectly ordered crystals, without zero-point energy, spin–orbit coupling, a Hubbard U or long-range dispersion forces. VASP gives the energies, forces and stresses, and our own optimiser moves the atoms and the cell, with the stress corrected for the finite cutoff."}, "structure": {"cell": {"a": 5.696}, "sites": [["Ni", "4a", 0, 0, 0], ["S", "8c", 0.3954, 0.3954, 0.3954]], "relaxed_in": "r²SCAN", "starting_structure": "a measured one from the Crystallography Open Database", "before_relaxation": {"space_group": "Pa-3", "cell": {"a": 5.686}, "sites": [["Ni", "4a", 0, 0, 0], ["S", "8c", 0.3948, 0.3948, 0.3948]]}}, "values": {"volume_Å3_per_atom": 15.4, "density_g_per_cm3": 4.41, "formation_energy_eV_per_atom": -0.434, "cohesive_energy_eV_per_atom": 3.93, "band_gap_eV": 0.59, "least_direct_gap_eV": 0.86, "magnetic_order": "antiferromagnetic", "net_spin_moment_μB_per_formula_unit": 0.0, "largest_atomic_spin_moment_μB": 1.31}, "measured": ["Measured at 295 K: a = 5.686 Å (Zeitschrift für Kristallographie 186, 213, 1989; COD 9008392). The relaxed volume is 0.5% larger. In the measured cell, the relaxed fractional coordinates put every atom within 0.01 Å of its measured place."], "notes_on_the_results": {"notes": ["Relaxed NiS₂: space group Pa-3, 12 atoms in the primitive cell, 15.40 Å³ per atom, 4.41 g/cm³", "Neighbours: Ni has 6 S at 2.40 Å [NiS₆ octahedron, angles 86 to 94°]. S has 1 S at 2.06 Å and 3 Ni at 2.40 Å.", "Formation energy: −0.434 eV per atom, from ferromagnetic fcc Ni (space group Fm-3m) and orthorhombic S₈ (space group Fddd).", "Cohesive energy: 3.93 eV per atom, from free atoms. The elements' own are Ni 4.63, S 2.93. These all leave out spin–orbit coupling, which usually lowers a free atom's energy more than a bound one's, and so would probably lower the crystal's cohesive energy by up to about 0.05 eV per atom.", "Magnetism: antiferromagnetic, with no net moment. Spins are opposed in half of the Ni–Ni pairs at 4.03 Å and in all at 5.70 Å. The moments within atomic spheres, whose radii are about 0.4 of each atom's shortest bond and so grow with it, are Ni ±1.31; S ±0.15 and ±0.05 μB.", "This is the lowest state found from eight collinear starts. On the structure relaxed from parallel spins, rougher runs with fewer k-points give the states these energies in meV per Ni, by the share of Ni–Ni pairs that are opposed: this order (half at 4.03 Å and all at 5.71 Å), −83; 2/3 at 4.03 Å and 1/3 at 5.71 Å, −81; half at 4.03 Å and 2/3 at 5.71 Å, −75; 2/3 at 4.03 Å and none at 5.71 Å, −70; parallel, 0. With each relaxed and with the full k-points, this state lies 86 meV per Ni below parallel spins. The list leaves out further states, from −50 up. In the list, the states at −70 and 0 are metals.", "Band gap (r²SCAN): 0.59 eV, indirect. The least direct gap is 0.86 eV. That is in the zone of the magnetic cell, which is twice as large as the crystal's primitive cell and folds its bands."]}, "run_times": {"this_calculation": ["VASP, r²SCAN single point, 5 runs (light settings): from 76 s (12 atoms, 32 k-points, spin-polarised) to 12 min (24 atoms, 4×4×4 k-mesh, spin-polarised) on 4 vCPUs, summing to 28 min.", "VASP, r²SCAN single point, 9 runs (spin-polarised): from 2.7 min (12 atoms, 250 k-points) to 12 min (24 atoms, 64 k-points, light settings) on 16 vCPUs, summing to 70 min.", "The learned potential PET-OMat, finite-difference Hessian to precondition DFT's relaxation, 3 runs: from 10 s (12 atoms) to 15 s (24 atoms) on 4 vCPUs (Intel Xeon), summing to 39 s.", "VASP, r²SCAN relaxation, 3 runs (spin-polarised): from 9.9 min (12 atoms, 108 k-points, 4 steps) to 15 min (24 atoms, 3×3×3 k-mesh, 4 steps) on 16 vCPUs (AMD EPYC), summing to 37 min.", "VASP, r²SCAN single point with band energies (24 atoms, 4×4×4 k-mesh, bands at 124 k-points, spin-polarised): 67 min on 16 vCPUs (AMD EPYC).", "Together these used 48 vCPU-hours."]}}